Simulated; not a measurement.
{"formula": "Sb3AsS6", "space_group": "Pmc2_1", "property": "band gap under pressure", "method": {"name": "r²SCAN+rVV10, from cells of slightly less and more volume with the shape and atoms relaxed, at 0 K", "program": "dft", "known_error": "In our tests of r²SCAN on nine mostly stiff crystals without moments, the gap's dE/d ln V was on average 1.0 eV from the measured one and its dE/dP 7 meV per GPa, though a soft crystal's error per GPa can be many times that."}, "notes": ["Its molecules, chains or layers are only weakly bound to one another, so the modulus, and any slope per GPa, is rough.", "The slopes leave out spin–orbit coupling, which can change them.", "The remaining notes are on the crystal's structure and ground state.", "Without spin–orbit coupling, a narrow gap in r²SCAN+rVV10 of a compound of Sb, Te, Hg or Tl can be too wide as well as too narrow."], "caution": "Some of these results are doubtful; see the notes after them.", "structure": {"cell": {"a": 3.766, "b": 11.061, "c": 11.528}, "sites": [["Sb", "2a", 0, 0.0827, 0], ["Sb", "2a", 0, 0.2861, 0.3198], ["Sb", "2b", 0.5, 0.2232, 0.6129], ["As", "2b", 0.5, 0.4296, 0.9162], ["S", "2a", 0, 0.0628, 0.6706], ["S", "2a", 0, 0.3148, 0.8452], ["S", "2a", 0, 0.3834, 0.512], ["S", "2b", 0.5, 0.1324, 0.4167], ["S", "2b", 0.5, 0.1965, 0.0947], ["S", "2b", 0.5, 0.4495, 0.257]], "relaxed_in": "r²SCAN+rVV10", "starting_structure": "a calculated one from the Materials Project"}, "values": {"gap_slope_with_pressure_meV_per_GPa": -27.6, "gap_slope_with_log_volume_eV": 0.66, "least_direct_gap_slope_with_log_volume_eV": 0.31, "hydrostatic_bulk_modulus_GPa": 24.0}, "ground_state": {"method": "r²SCAN+rVV10", "program": "dft", "energy_above_hull_meV_per_atom": 20, "band_gap_eV": 1.04, "band_gap_with_spin_orbit_eV": 1.02, "magnetic_order": "none"}, "notes_on_the_results": {"notes": ["With 2% less and more volume (steps of 0.02 in ln V), and the shape and atoms relaxed, the pressure changes by +0.52 and −0.44 GPa, which is a bulk modulus of 24.0 GPa. Each 1% of volume changes a by 0.04%, b by 0.37% and c by 0.59%.", "The r²SCAN+rVV10 gap changes by −13 meV when squeezed and by +13 meV when stretched, so dE/d ln V is 0.66 eV and dE/dP is −27.6 meV per GPa.", "The least direct gap changes by −6 meV when squeezed and by +7 meV when stretched, so its dE/d ln V is 0.31 eV and its dE/dP is −13.0 meV per GPa.", "A slope of under 1 eV in the volume is within the method's error, so even its sign is unsure."]}, "run_times": {"this_property": ["r²SCAN+rVV10 relaxation in a fixed cell, 6 runs (20 atoms, 90 k-points): from 30 s (4 steps) to 68 s (8 steps) on 16 vCPUs, summing to 5.0 min.", "r²SCAN+rVV10 single point with band energies, 3 runs (20 atoms, bands at 27 k-points): from 10 s (20 k-points) to 14 s (24 k-points) on 16 vCPUs (AMD EPYC), summing to 37 s.", "Together these used 90 vCPU-minutes."]}}